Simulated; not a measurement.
{"series": "Ions by the loss of NMe2 from Sb(NMe2)ₙ, in the gas", "what_changes": "the number of NMe2 ligands, n", "about": "These values are gathered from the members' own records, and the series may have further members that aren't given here. A pair of members is compared in the methods that have both. The methods disagree on it if two put it in opposite orders, each by more than any stated margin, and it's otherwise too close to tell if one is within that margin. Signs are counted likewise. A percentage is null where the mean size is within the margin. Agreement between methods doesn't show that they're right.", "quantities": [{"quantity": "the threshold at 0 K of dissociative attachment, with the electron on what is lost, in eV", "methods_and_checks": ["A threshold is the least energy that an electron has to bring for the parts at rest, with no barrier or resonance calculated, and a negative one means that the step gives out energy. Single points in PySCF, in a triple-zeta basis with diffuse functions (quadruple zeta for CCSD(T)), on ωB97X-D3(BJ) structures, with a shared spin–orbit shift and, unless the value is vertical, zero-point energy. A member may never have been made. Each ion has the lowest form that any start reached. Other isomers weren't searched for, and may lie lower. Thresholds of attachment aren't checked against measurements."], "members": [{"member": "e⁻ + Sb(NMe2) → Sb + NMe2⁻", "note": "The singlet of Sb(NMe2) lies too close to its triplet to be sure of its spin.", "ωB97M-V": 1.41, "PBE0-D3(BJ)": 1.46, "r²SCAN-D4": 1.38, "B2GP-PLYP-D3(BJ)": 1.44, "CCSD(T)": 1.29}, {"member": "e⁻ + Sb(NMe2)2 → Sb(NMe2) + NMe2⁻", "note": "The singlet of Sb(NMe2) lies too close to its triplet to be sure of its spin.", "ωB97M-V": 1.6, "PBE0-D3(BJ)": 1.6, "r²SCAN-D4": 1.49, "B2GP-PLYP-D3(BJ)": 1.62, "CCSD(T)": 1.6}, {"member": "e⁻ + Sb(NMe2)3 → Sb(NMe2)2 + NMe2⁻", "ωB97M-V": 1.86, "PBE0-D3(BJ)": 1.81, "r²SCAN-D4": 1.67, "B2GP-PLYP-D3(BJ)": 1.9, "CCSD(T)": 1.92}], "agreement": {"margin": 0.05, "all methods": {"on_each_member's_sign": {"agree": 3, "disagree": 0}, "on_each_pair's_order": {"agree": 3, "disagree": 0}}, "PBE0-D3(BJ) against ωB97M-V": {"on_each_member's_sign": {"agree": 3, "disagree": 0}, "on_each_pair's_order": {"agree": 3, "disagree": 0}, "mean_difference": 0.0, "mean_absolute_difference_as_percent_of_the_mean_size": 2.1, "mean_absolute_difference_in_changes_between_members_as_percent_of_their_mean_size": 22.2}, "r²SCAN-D4 against ωB97M-V": {"on_each_member's_sign": {"agree": 3, "disagree": 0}, "on_each_pair's_order": {"agree": 3, "disagree": 0}, "mean_difference": -0.11, "mean_absolute_difference_as_percent_of_the_mean_size": 6.8, "mean_absolute_difference_in_changes_between_members_as_percent_of_their_mean_size": 35.6}, "B2GP-PLYP-D3(BJ) against ωB97M-V": {"on_each_member's_sign": {"agree": 3, "disagree": 0}, "on_each_pair's_order": {"agree": 3, "disagree": 0}, "mean_difference": 0.03, "mean_absolute_difference_as_percent_of_the_mean_size": 1.8, "mean_absolute_difference_in_changes_between_members_as_percent_of_their_mean_size": 4.4}, "CCSD(T) against ωB97M-V": {"on_each_member's_sign": {"agree": 3, "disagree": 0}, "on_each_pair's_order": {"agree": 3, "disagree": 0}, "mean_difference": -0.02, "mean_absolute_difference_as_percent_of_the_mean_size": 3.7, "mean_absolute_difference_in_changes_between_members_as_percent_of_their_mean_size": 40.0}}}, {"quantity": "the threshold at 0 K of dissociative ionisation, in eV", "methods_and_checks": ["A threshold is the least energy that an electron has to bring for the parts at rest, with no barrier or resonance calculated, and a negative one means that the step gives out energy. Single points in PySCF, in a triple-zeta basis with diffuse functions (quadruple zeta for CCSD(T)), on ωB97X-D3(BJ) structures, with a shared spin–orbit shift and, unless the value is vertical, zero-point energy. A member may never have been made. Each ion has the lowest form that any start reached. Other isomers weren't searched for, and may lie lower. The check that follows covers only the members that are marked as within it. On 16 measured thresholds of dissociative ionisation (of halomethanes, three hydrides and three carbonyls), ωB97M-V is off by a mean of 0.25 eV (2.1%), which passes the limit of 3% that was set beforehand, as do its trends."], "members": [{"member": "e⁻ + Sb(NMe2) → Sb⁺ + NMe2 + 2 e⁻", "note": "The singlet of Sb(NMe2) lies too close to its triplet to be sure of its spin. One determinant may give only part of the spin–orbit lowering of the free Sb⁺, so thresholds that produce it may be too high.", "ωB97M-V": 10.46, "PBE0-D3(BJ)": 10.59, "r²SCAN-D4": 10.64, "B2GP-PLYP-D3(BJ)": 10.51, "CCSD(T)": 10.5}, {"member": "e⁻ + Sb(NMe2)2 → Sb(NMe2)⁺ + NMe2 + 2 e⁻", "note": "In the reference determinant of B2GP-PLYP-D3(BJ), Sb(NMe2)⁺ is a mixture of spins (⟨S²⟩ is 1.03, against 0.75 for a pure doublet), which makes B2GP-PLYP-D3(BJ) less sure.", "ωB97M-V": 8.92, "PBE0-D3(BJ)": 8.84, "r²SCAN-D4": 8.73, "B2GP-PLYP-D3(BJ)": 8.94, "CCSD(T)": 8.89}, {"member": "e⁻ + Sb(NMe2)3 → Sb(NMe2)2⁺ + NMe2 + 2 e⁻", "ωB97M-V": 8.39, "PBE0-D3(BJ)": 8.21, "r²SCAN-D4": 8.02, "B2GP-PLYP-D3(BJ)": 8.24, "CCSD(T)": 8.37}], "agreement": {"margin": 0.05, "all methods": {"on_each_member's_sign": {"agree": 3, "disagree": 0}, "on_each_pair's_order": {"agree": 3, "disagree": 0}}, "PBE0-D3(BJ) against ωB97M-V": {"on_each_member's_sign": {"agree": 3, "disagree": 0}, "on_each_pair's_order": {"agree": 3, "disagree": 0}, "mean_difference": -0.0433, "mean_absolute_difference_as_percent_of_the_mean_size": 1.4, "mean_absolute_difference_in_changes_between_members_as_percent_of_their_mean_size": 15.0}, "r²SCAN-D4 against ωB97M-V": {"on_each_member's_sign": {"agree": 3, "disagree": 0}, "on_each_pair's_order": {"agree": 3, "disagree": 0}, "mean_difference": -0.127, "mean_absolute_difference_as_percent_of_the_mean_size": 2.7, "mean_absolute_difference_in_changes_between_members_as_percent_of_their_mean_size": 26.6}, "B2GP-PLYP-D3(BJ) against ωB97M-V": {"on_each_member's_sign": {"agree": 3, "disagree": 0}, "on_each_pair's_order": {"agree": 3, "disagree": 0}, "mean_difference": -0.0267, "mean_absolute_difference_as_percent_of_the_mean_size": 0.8, "mean_absolute_difference_in_changes_between_members_as_percent_of_their_mean_size": 9.7}, "CCSD(T) against ωB97M-V": {"on_each_member's_sign": {"agree": 3, "disagree": 0}, "on_each_pair's_order": {"agree": 3, "disagree": 0}, "mean_difference": -0.00333, "mean_absolute_difference_as_percent_of_the_mean_size": 0.3, "mean_absolute_difference_in_changes_between_members_as_percent_of_their_mean_size": 3.4}}}, {"quantity": "the threshold at 0 K of dissociative attachment, with the electron on what remains, in eV", "methods_and_checks": ["A threshold is the least energy that an electron has to bring for the parts at rest, with no barrier or resonance calculated, and a negative one means that the step gives out energy. Single points in PySCF, in a triple-zeta basis with diffuse functions (quadruple zeta for CCSD(T)), on ωB97X-D3(BJ) structures, with a shared spin–orbit shift and, unless the value is vertical, zero-point energy. A member may never have been made. Each ion has the lowest form that any start reached. Other isomers weren't searched for, and may lie lower. Thresholds of attachment aren't checked against measurements."], "members": [{"member": "e⁻ + Sb(NMe2) → Sb⁻ + NMe2", "note": "The singlet of Sb(NMe2) lies too close to its triplet to be sure of its spin.", "ωB97M-V": 0.81, "PBE0-D3(BJ)": 0.8, "r²SCAN-D4": 0.7, "B2GP-PLYP-D3(BJ)": 0.94, "CCSD(T)": 0.82}, {"member": "e⁻ + Sb(NMe2)2 → Sb(NMe2)⁻ + NMe2", "ωB97M-V": 1.01, "PBE0-D3(BJ)": 0.99, "r²SCAN-D4": 0.9, "B2GP-PLYP-D3(BJ)": 1.11, "CCSD(T)": 1.05}, {"member": "e⁻ + Sb(NMe2)3 → Sb(NMe2)2⁻ + NMe2", "ωB97M-V": 1.2, "PBE0-D3(BJ)": 1.18, "r²SCAN-D4": 1.08, "B2GP-PLYP-D3(BJ)": 1.32, "CCSD(T)": 1.28}], "agreement": {"margin": 0.05, "all methods": {"on_each_member's_sign": {"agree": 3, "disagree": 0}, "on_each_pair's_order": {"agree": 3, "disagree": 0}}, "PBE0-D3(BJ) against ωB97M-V": {"on_each_member's_sign": {"agree": 3, "disagree": 0}, "on_each_pair's_order": {"agree": 3, "disagree": 0}, "mean_difference": -0.0167, "mean_absolute_difference_as_percent_of_the_mean_size": 1.7, "mean_absolute_difference_in_changes_between_members_as_percent_of_their_mean_size": 2.6}, "r²SCAN-D4 against ωB97M-V": {"on_each_member's_sign": {"agree": 3, "disagree": 0}, "on_each_pair's_order": {"agree": 3, "disagree": 0}, "mean_difference": -0.113, "mean_absolute_difference_as_percent_of_the_mean_size": 11.3, "mean_absolute_difference_in_changes_between_members_as_percent_of_their_mean_size": 2.6}, "B2GP-PLYP-D3(BJ) against ωB97M-V": {"on_each_member's_sign": {"agree": 3, "disagree": 0}, "on_each_pair's_order": {"agree": 3, "disagree": 0}, "mean_difference": 0.117, "mean_absolute_difference_as_percent_of_the_mean_size": 11.6, "mean_absolute_difference_in_changes_between_members_as_percent_of_their_mean_size": 7.7}, "CCSD(T) against ωB97M-V": {"on_each_member's_sign": {"agree": 3, "disagree": 0}, "on_each_pair's_order": {"agree": 3, "disagree": 0}, "mean_difference": 0.0433, "mean_absolute_difference_as_percent_of_the_mean_size": 4.3, "mean_absolute_difference_in_changes_between_members_as_percent_of_their_mean_size": 17.9}}}]}